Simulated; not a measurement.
{"formula": "Fe2AlO2(BO3)", "space_group": "Pbam", "property": "refractive index and optical absorption", "method": {"name": "r²SCAN+U by independent particles, moved to HSE06's gap, without excitons, local fields, phonons or spin–orbit coupling", "program": "dft", "known_error": "We have no test on magnets, and in our tests on 54 other crystals with direct gaps over 1.2 eV, it missed the refractive index measured below the gap by 3% on average."}, "notes": ["In a magnet one shift for all transitions is crude, and those within an ion's own shell, which colour many such crystals, are missing.", "The onsets share the error of HSE06's gap. In our tests on 44 magnetic insulators of 3d metals, HSE06 missed the measured gap, mostly an edge of absorption, by 0.7 eV on average, and was usually too wide.", "Coordinates of k are in the reciprocal axes of the conventional cell.", "The remaining notes are on the crystal's structure and ground state.", "In our tests on oxides, the gap in r²SCAN with a U missed measured ones by 0.5 eV on average, and was about as often too wide as too narrow.", "r²SCAN+U can choose the wrong magnetic order, or give one to a crystal that really has none."], "caution": "The crystal's structure or ground state is in some doubt; see the notes after the results.", "structure": {"cell": {"a": 9.604, "b": 12.112, "c": 2.927}, "sites": [["Fe", "2a", 0, 0, 0], ["Fe", "2d", 0, 0.5, 0.5], ["Fe", "4g", 0.0094, 0.2714, 0], ["Al", "4h", 0.2411, 0.8851, 0.5], ["B", "4h", 0.2427, 0.1362, 0.5], ["O", "4g", 0.1146, 0.8591, 0], ["O", "4g", 0.1332, 0.4138, 0], ["O", "4h", 0.115, 0.6376, 0.5], ["O", "4h", 0.1684, 0.0383, 0.5], ["O", "4h", 0.1748, 0.2364, 0.5]], "relaxed_in": "r²SCAN+U (U = 2.5 eV on Fe)", "starting_structure": "a calculated one from the Materials Project"}, "values": {"refractive_index_at_long_wavelengths": 1.87, "electronic_permittivity": 3.51, "refractive_index_at_589_nm": 1.91, "refractive_index_at_589_nm_by_polarisation": {"along a": 1.94, "along b": 1.91, "along c": 1.86}, "birefringence_at_long_wavelengths": 0.072, "birefringence_at_589_nm": 0.077, "abbe_number": 34, "onset_of_direct_absorption_at_1_per_μm_eV": 3.72, "onset_above_band_gap_eV": 0.94, "onset_of_direct_absorption_at_10_per_μm_eV": 6.16, "direct_absorption_at_589_nm_per_μm": 0, "efficiency_of_an_ideal_solar_cell_0.5_μm_thick_by_direct_absorption_percent": 2.4}, "ground_state": {"method": "r²SCAN+U", "program": "dft", "energy_above_hull_meV_per_atom": 1, "magnetic_order": "ferrimagnetic", "kind_of_order_is_decided_in_this_method": false}, "notes_on_the_results": {"notes": ["Every transition is moved up by 0.48 eV, which makes the least direct gap 2.88 eV, as in HSE06. The band gap in HSE06 is 2.78 eV, and without a phonon or the flip of a spin nothing is absorbed between the two.", "The transition across r²SCAN+U's least direct gap, at the zone-boundary point k = (0, 0, 0.5), is forbidden or nearly so: its Kane energy 2|p|²/m is under 0.01 eV. No transition at that point up to 3.0 eV higher has a mean Kane energy of 1 eV.", "Direct absorption that is under 1 per μm, but can still matter in a thick piece, begins at the least direct gap of 2.88 eV.", "Some polarisation reaches 1 per μm at 2.98 eV, and at 4.11 eV all of them do, a spread of 1.13 eV. By axis, it is first reached at 4.11 eV along a, 3.19 eV along b and 2.98 eV along c. In between, the strongest absorption falls back to 0.92 per μm, at 3.18 eV.", "Up to 10 eV, the mean ε₂, smoothed by 0.1 eV, has peaks of 0.65 at 5.3 eV and 3.4 at 8.7 eV.", "Sunlight (AM1.5G) offers 3.2 mA/cm² above the band gap of 2.78 eV, of which a film 500 nm thick on a mirror, with no reflection at its front, absorbs 1.1 by direct transitions. With only the radiative loss of a perfect absorber with that gap, a film's efficiency would be 2.4%.", "The remaining notes are on the crystal's structure and ground state.", "The lowest calculated mixture of competing phases rests on the fitted energy of Fe, with which that metal's compounds are usually off by 0.1 eV for each of its atoms, and seldom by over 0.3. Alloys and other metal-rich compounds of Fe are left out in r²SCAN+U, and one of them might lower the mixture.", "The magnetic order is undecided, since the lowest states are too close to rank with confidence.", "In rougher runs, whose k-points may differ, another magnetic order lies only 2.2 meV per Fe above the one that is given, and has a gap in r²SCAN+U that is about 0.6 eV wider."]}, "run_times": {"this_property": ["HSE06 single point with band energies (36 atoms, 24 k-points, bands at 5 k-points, spin-polarised): 2.4 min on 16 vCPUs (AMD EPYC).", "r²SCAN+U single point with independent-particle optics (36 atoms, 120 k-points, 269 bands, k·p interpolation between the k-points, spin-polarised): 2.3 min on 16 vCPUs (AMD EPYC).", "r²SCAN+U single point with independent-particle optics (36 atoms, 120 k-points, 1 k-point for the optics, 87 empty bands, spin-polarised): 2.2 min on 16 vCPUs (AMD EPYC).", "Together these used 1.8 vCPU-hours."]}}